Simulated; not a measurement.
{"formula": "ZnInGaTeS3", "space_group": "P1", "property": "electronic permittivity and Born charges", "method": {"name": "HSE06 perturbation theory, with the ions held, on the structure from r²SCAN+rVV10", "program": "dft", "known_error": "In our tests of HSE06 on 19 crystals without moments, the electronic permittivity was typically 2% from the measured one, and at worst 35% too low."}, "notes": ["The indices and the reflectance, at normal incidence, hold well below the gap and above the vibrations, and the polarisability is by Clausius and Mossotti's relation. A single permittivity is a mean over directions, and the single index and the reflectance follow from the mean electronic permittivity. The principal indices are listed lowest first, and the birefringence is their spread.", "Tensors have x along a and y in the plane of a and b, and a Born tensor is that of the atom at its site's listed position, with a row for each direction of the field. An element's sites are numbered in the structure's order.", "The structure's stability wasn't tested in HSE06.", "The values leave out spin–orbit coupling.", "The remaining notes are on the crystal's structure and ground state.", "The gap in r²SCAN+rVV10 is typically 20 to 30% too narrow, by our tests."], "caution": "Some of these results are doubtful; see the notes after them.", "values": {"electronic_permittivity": 6.0, "refractive_index": 2.45, "principal_refractive_indices": [2.42, 2.448, 2.48], "birefringence": 0.06, "reflectance_below_the_gap": 0.177, "electronic_polarisability_Å3_per_formula_unit": 25.9, "electronic_permittivity_tensor": [[5.95, -0.12, 0.07], [-0.12, 6.03, -0.04], [0.07, -0.04, 6.02]], "born_charges_e": [{"site": "Zn", "mean": 2.08, "tensor": [[2.23, 0.26, -0.01], [-0.33, 2.09, 0.03], [-0.08, 0.09, 1.92]]}, {"site": "In", "mean": 2.87, "tensor": [[2.85, -0.47, 0.08], [0.35, 3.0, -0.05], [0.16, -0.07, 2.77]]}, {"site": "Ga", "mean": 2.63, "tensor": [[2.43, 0.23, 0], [-0.24, 2.44, 0.03], [0.11, 0.06, 3.02]]}, {"site": "Te", "mean": -1.19, "tensor": [[-1.28, 0.29, -0.36], [0.38, -1.09, -0.48], [-0.37, -0.48, -1.2]]}, {"site": "S1", "mean": -2.12, "tensor": [[-1.92, -0.36, 0.2], [-0.26, -2.23, -0.39], [0.36, -0.52, -2.22]]}, {"site": "S2", "mean": -2.16, "tensor": [[-2.25, 0.35, 0.63], [0.41, -2.13, 0.52], [0.41, 0.36, -2.1]]}, {"site": "S3", "mean": -2.11, "tensor": [[-2.05, -0.31, -0.52], [-0.31, -2.08, 0.34], [-0.59, 0.54, -2.2]]}]}, "structure": {"cell": {"a": 5.664, "b": 5.676, "c": 6.558, "alpha": 113.24, "beta": 113.09, "gamma": 92.3}, "sites": [["Zn", "1a", 0, 0, 0], ["In", "1a", 0.4849, 0.5231, 0.0073], ["Ga", "1a", 0.2627, 0.7867, 0.5229], ["Te", "1a", 0.8796, 0.3762, 0.3075], ["S", "1a", 0.116, 0.1196, 0.7438], ["S", "1a", 0.3606, 0.9047, 0.2647], ["S", "1a", 0.6156, 0.6595, 0.743]], "relaxed_in": "r²SCAN+rVV10", "starting_structure": "a calculated one from the Open Quantum Materials Database"}, "ground_state": {"method": "r²SCAN+rVV10", "program": "dft", "energy_above_hull_meV_per_atom": 49, "magnetic_order": "none"}, "notes_on_the_results": {"notes": ["Those differ slightly, which adds to the error of any difference between the runs, and can by itself fail a check.", "The field's first k-mesh was too coarse, so HSE06's response is from a finer one."]}, "run_times": {"this_property": ["HSE06 single point (7 atoms, 36 k-points): 20 s on 16 vCPUs (AMD EPYC).", "HSE06 DFPT permittivity and Born charges with their ground state (7 atoms, 36 k-points): 7.8 min on 16 vCPUs (AMD EPYC).", "r²SCAN DFPT permittivity and Born charges with their ground state (7 atoms, 36 k-points): 35 s on 16 vCPUs (AMD EPYC).", "r²SCAN DFPT permittivity and Born charges with their ground state (7 atoms, 100 k-points, further k-points of its own for the field's response): 79 s on 16 vCPUs (AMD EPYC).", "HSE06 DFPT permittivity and Born charges with their ground state (7 atoms, 5×5×5 k-mesh, further k-points of its own for the field's response): 4.1 min on 32 vCPUs (Intel Xeon).", "Together these used 4.9 vCPU-hours."]}}